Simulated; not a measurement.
{"formula": "Ta5S8", "space_group": "P6_3/mmc", "property": "shifts of the vibrations at Γ with pressure", "method": {"name": "harmonic modes at Γ, from force constants by displacements in r²SCAN, in cells with 2% less and more volume, with the shape and atoms relaxed, in the same magnetic order", "program": "The DFT code, with our own scripts for the modes and their slopes", "known_error": "In our only test on a metal, Sb, the slope was nearly twice the measured one, while in 14 insulators without moments, half of 62 measured slopes, all under 10 cm⁻¹ per GPa, were met within 0.4."}, "notes": ["A Grüneisen parameter is −d ln ν/d ln V, and a slope is that times the frequency over the bulk modulus, both at zero pressure and 0 K.", "In our tests, two codes' Grüneisen parameters differed by up to 0.15 for lines above 170 cm⁻¹, and mostly by up to 0.4 for those from 90 to 150, and none under 90 was compared. For a line near 90 cm⁻¹ that pressure softens fast, they were −5.9 and −4.4.", "In our tests on 20 non-magnetic metals in r²SCAN, 1.5 times the k-points along each axis changed the highest line's Grüneisen parameter by 3% or less in 18, and by 10 and 14% in the other two.", "The k-points can move a metal's low modes far: in our tests a denser mesh raised one by half in one metal, and made a large imaginary one real in another.", "The values leave out spin–orbit coupling.", "The remaining notes are on the crystal's structure and ground state.", "The magnetic orders were compared without spin–orbit coupling, which is strong on Ta, and can change which is lowest.", "r²SCAN can give a metal moments that are too large, or that the real one lacks, and can choose the wrong order."], "caution": "Some of these results are doubtful; see the notes after them.", "structure": {"cell": {"a": 6.633, "c": 12.581}, "sites": [["Ta", "2a", 0, 0, 0], ["Ta", "2b", 0, 0, 0.25], ["Ta", "6h", 0.4948, 0.9896, 0.25], ["S", "4f", "1/3", "2/3", 0.1233], ["S", "12k", 0.1671, 0.3342, 0.6247]], "relaxed_in": "r²SCAN", "starting_structure": "a guess, made by putting other elements into another crystal's structure, and relaxing or resizing it with learned potentials"}, "values": {"highest_mode_slope_cm-1_per_GPa": 6.0, "highest_mode_gruneisen_parameter": 1.48, "least_gruneisen_parameter_of_modes_from_50_cm-1": null, "modes": [{"frequency_cm-1": 53, "symmetry": "E2g", "allowed_in": "Raman", "gruneisen_parameter": 1.5, "slope_cm-1_per_GPa": 0.8, "kinetic_energy_and_motion": "Ta 77%, S 23%"}, {"frequency_cm-1": 80, "symmetry": "B1g", "allowed_in": "neither Raman nor infrared", "gruneisen_parameter": 1.9, "slope_cm-1_per_GPa": 1.5, "kinetic_energy_and_motion": "Ta 79%, S 21%"}, {"frequency_cm-1": 108, "symmetry": "E1u", "allowed_in": "infrared", "gruneisen_parameter": 0.8, "slope_cm-1_per_GPa": 0.8, "kinetic_energy_and_motion": "Ta 91%"}, {"frequency_cm-1": 109, "symmetry": "E2u", "allowed_in": "neither Raman nor infrared", "gruneisen_parameter": 1.0, "slope_cm-1_per_GPa": 1.1, "kinetic_energy_and_motion": "Ta 95%"}, {"frequency_cm-1": 121, "symmetry": "A2g", "allowed_in": "neither Raman nor infrared", "gruneisen_parameter": 0.3, "slope_cm-1_per_GPa": 0.4, "kinetic_energy_and_motion": "Ta 82%, S 18%"}, {"frequency_cm-1": 122, "symmetry": "E2g", "allowed_in": "Raman", "gruneisen_parameter": 0.7, "slope_cm-1_per_GPa": 0.8, "kinetic_energy_and_motion": "Ta 83%, S 17%"}, {"frequency_cm-1": 123, "symmetry": "E1u", "allowed_in": "infrared", "gruneisen_parameter": 1.0, "slope_cm-1_per_GPa": 1.2, "kinetic_energy_and_motion": "Ta 83%, S 17%"}, {"frequency_cm-1": 125, "symmetry": "E1g", "allowed_in": "Raman", "gruneisen_parameter": -1.4, "slope_cm-1_per_GPa": -1.7, "kinetic_energy_and_motion": "Ta 91%"}, {"frequency_cm-1": 126, "symmetry": "B1u", "allowed_in": "neither Raman nor infrared", "gruneisen_parameter": 0.3, "slope_cm-1_per_GPa": 0.4, "kinetic_energy_and_motion": "Ta 82%, S 18%"}, {"frequency_cm-1": 132, "symmetry": "E2g", "allowed_in": "Raman", "gruneisen_parameter": null, "slope_cm-1_per_GPa": null, "kinetic_energy_and_motion": "Ta 95%"}, {"frequency_cm-1": 141, "symmetry": "E2u", "allowed_in": "neither Raman nor infrared", "gruneisen_parameter": 0.7, "slope_cm-1_per_GPa": 0.9, "kinetic_energy_and_motion": "Ta 89%"}, {"frequency_cm-1": 142, "symmetry": "B2u", "allowed_in": "neither Raman nor infrared", "gruneisen_parameter": 1.6, "slope_cm-1_per_GPa": 2.2, "kinetic_energy_and_motion": "Ta 94%"}, {"frequency_cm-1": 147, "symmetry": "A2u", "allowed_in": "infrared", "gruneisen_parameter": 1.5, "slope_cm-1_per_GPa": 2.2, "kinetic_energy_and_motion": "Ta 91%"}, {"frequency_cm-1": 152, "symmetry": "B1g", "allowed_in": "neither Raman nor infrared", "gruneisen_parameter": 0.9, "slope_cm-1_per_GPa": 1.3, "kinetic_energy_and_motion": "Ta 84%, S 16%"}, {"frequency_cm-1": 153, "symmetry": "E1u", "allowed_in": "infrared", "gruneisen_parameter": 1.6, "slope_cm-1_per_GPa": 2.4, "kinetic_energy_and_motion": "Ta 98%"}, {"frequency_cm-1": 153, "symmetry": "B2u", "allowed_in": "neither Raman nor infrared", "gruneisen_parameter": 1.3, "slope_cm-1_per_GPa": 2.0, "kinetic_energy_and_motion": "Ta 95%"}, {"frequency_cm-1": 153, "symmetry": "A1g", "allowed_in": "Raman", "gruneisen_parameter": 1.1, "slope_cm-1_per_GPa": 1.6, "kinetic_energy_and_motion": "Ta 93%"}, {"frequency_cm-1": 165, "symmetry": "A2u", "allowed_in": "infrared", "gruneisen_parameter": 1.4, "slope_cm-1_per_GPa": 2.3, "kinetic_energy_and_motion": "Ta 92%"}, {"frequency_cm-1": 257, "symmetry": "E2u", "allowed_in": "neither Raman nor infrared", "gruneisen_parameter": 0.61, "slope_cm-1_per_GPa": 1.6, "kinetic_energy_and_motion": "S 98%"}, {"frequency_cm-1": 258, "symmetry": "E1g", "allowed_in": "Raman", "gruneisen_parameter": 0.52, "slope_cm-1_per_GPa": 1.3, "kinetic_energy_and_motion": "S 100%"}, {"frequency_cm-1": 276, "symmetry": "B1u", "allowed_in": "neither Raman nor infrared", "gruneisen_parameter": 1.17, "slope_cm-1_per_GPa": 3.2, "kinetic_energy_and_motion": "S 82%, Ta 18%; stretches Ta–S"}, {"frequency_cm-1": 279, "symmetry": "B2g", "allowed_in": "neither Raman nor infrared", "gruneisen_parameter": 0.78, "slope_cm-1_per_GPa": 2.1, "kinetic_energy_and_motion": "S 100%"}, {"frequency_cm-1": 280, "symmetry": "A2g", "allowed_in": "neither Raman nor infrared", "gruneisen_parameter": 1.11, "slope_cm-1_per_GPa": 3.1, "kinetic_energy_and_motion": "S 82%, Ta 18%; stretches Ta–S"}, {"frequency_cm-1": 284, "symmetry": "A1u", "allowed_in": "neither Raman nor infrared", "gruneisen_parameter": 0.74, "slope_cm-1_per_GPa": 2.1, "kinetic_energy_and_motion": "S 100%"}, {"frequency_cm-1": 291, "symmetry": "E2u", "allowed_in": "neither Raman nor infrared", "gruneisen_parameter": 0.28, "slope_cm-1_per_GPa": 0.8, "kinetic_energy_and_motion": "S 99%; stretches Ta–S"}, {"frequency_cm-1": 292, "symmetry": "E1g", "allowed_in": "Raman", "gruneisen_parameter": 0.36, "slope_cm-1_per_GPa": 1.0, "kinetic_energy_and_motion": "S 97%"}, {"frequency_cm-1": 297, "symmetry": "E1u", "allowed_in": "infrared", "gruneisen_parameter": 0.72, "slope_cm-1_per_GPa": 2.1, "kinetic_energy_and_motion": "S 79%, Ta 21%; stretches Ta–S"}, {"frequency_cm-1": 302, "symmetry": "E2g", "allowed_in": "Raman", "gruneisen_parameter": 0.6, "slope_cm-1_per_GPa": 1.8, "kinetic_energy_and_motion": "S 79%, Ta 21%; stretches Ta–S"}, {"frequency_cm-1": 316, "symmetry": "B1g", "allowed_in": "neither Raman nor infrared", "gruneisen_parameter": 0.55, "slope_cm-1_per_GPa": 1.7, "kinetic_energy_and_motion": "S 86%; stretches Ta–S"}, {"frequency_cm-1": 318, "symmetry": "A2u", "allowed_in": "infrared", "gruneisen_parameter": 0.66, "slope_cm-1_per_GPa": 2.1, "kinetic_energy_and_motion": "S 88%; stretches Ta–S"}, {"frequency_cm-1": 325, "symmetry": "E2g", "allowed_in": "Raman", "gruneisen_parameter": 0.29, "slope_cm-1_per_GPa": 0.9, "kinetic_energy_and_motion": "S 82%, Ta 18%; stretches Ta–S"}, {"frequency_cm-1": 327, "symmetry": "E1u", "allowed_in": "infrared", "gruneisen_parameter": 0.78, "slope_cm-1_per_GPa": 2.5, "kinetic_energy_and_motion": "S 88%; stretches Ta–S"}, {"frequency_cm-1": 330, "symmetry": "E2u", "allowed_in": "neither Raman nor infrared", "gruneisen_parameter": 1.06, "slope_cm-1_per_GPa": 3.5, "kinetic_energy_and_motion": "S 96%; stretches Ta–S"}, {"frequency_cm-1": 331, "symmetry": "E1g", "allowed_in": "Raman", "gruneisen_parameter": 0.97, "slope_cm-1_per_GPa": 3.2, "kinetic_energy_and_motion": "S 94%; stretches Ta–S"}, {"frequency_cm-1": 332, "symmetry": "E1u", "allowed_in": "infrared", "gruneisen_parameter": 0.32, "slope_cm-1_per_GPa": 1.0, "kinetic_energy_and_motion": "S 88%; stretches Ta–S"}, {"frequency_cm-1": 334, "symmetry": "E2u", "allowed_in": "neither Raman nor infrared", "gruneisen_parameter": 1.36, "slope_cm-1_per_GPa": 4.5, "kinetic_energy_and_motion": "S 91%; stretches Ta–S"}, {"frequency_cm-1": 339, "symmetry": "E2g", "allowed_in": "Raman", "gruneisen_parameter": 0.41, "slope_cm-1_per_GPa": 1.4, "kinetic_energy_and_motion": "S 97%"}, {"frequency_cm-1": 340, "symmetry": "B2u", "allowed_in": "neither Raman nor infrared", "gruneisen_parameter": 0.35, "slope_cm-1_per_GPa": 1.2, "kinetic_energy_and_motion": "S 99%; stretches Ta–S"}, {"frequency_cm-1": 343, "symmetry": "A1g", "allowed_in": "Raman", "gruneisen_parameter": 0.23, "slope_cm-1_per_GPa": 0.8, "kinetic_energy_and_motion": "S 99%; stretches Ta–S"}, {"frequency_cm-1": 344, "symmetry": "E1g", "allowed_in": "Raman", "gruneisen_parameter": 1.7, "slope_cm-1_per_GPa": 5.8, "kinetic_energy_and_motion": "S 100%; stretches Ta–S"}, {"frequency_cm-1": 361, "symmetry": "A2u", "allowed_in": "infrared", "gruneisen_parameter": 0.68, "slope_cm-1_per_GPa": 2.4, "kinetic_energy_and_motion": "S 90%; stretches Ta–S"}, {"frequency_cm-1": 374, "symmetry": "B1g", "allowed_in": "neither Raman nor infrared", "gruneisen_parameter": 0.7, "slope_cm-1_per_GPa": 2.6, "kinetic_energy_and_motion": "S 88%; stretches Ta–S"}, {"frequency_cm-1": 378, "symmetry": "B2u", "allowed_in": "neither Raman nor infrared", "gruneisen_parameter": 1.22, "slope_cm-1_per_GPa": 4.6, "kinetic_energy_and_motion": "S 94%; stretches Ta–S"}, {"frequency_cm-1": 379, "symmetry": "E1u", "allowed_in": "infrared", "gruneisen_parameter": 1.33, "slope_cm-1_per_GPa": 5.0, "kinetic_energy_and_motion": "S 95%; stretches Ta–S"}, {"frequency_cm-1": 385, "symmetry": "E2g", "allowed_in": "Raman", "gruneisen_parameter": 1.3, "slope_cm-1_per_GPa": 5.0, "kinetic_energy_and_motion": "S 96%; stretches Ta–S"}, {"frequency_cm-1": 387, "symmetry": "A1g", "allowed_in": "Raman", "gruneisen_parameter": 0.44, "slope_cm-1_per_GPa": 1.7, "kinetic_energy_and_motion": "S 94%; stretches Ta–S"}, {"frequency_cm-1": 388, "symmetry": "A2u", "allowed_in": "infrared", "gruneisen_parameter": 1.14, "slope_cm-1_per_GPa": 4.4, "kinetic_energy_and_motion": "S 83%, Ta 17%; stretches Ta–S"}, {"frequency_cm-1": 390, "symmetry": "B2u", "allowed_in": "neither Raman nor infrared", "gruneisen_parameter": 0.68, "slope_cm-1_per_GPa": 2.6, "kinetic_energy_and_motion": "S 96%; stretches Ta–S"}, {"frequency_cm-1": 395, "symmetry": "B1g", "allowed_in": "neither Raman nor infrared", "gruneisen_parameter": 1.43, "slope_cm-1_per_GPa": 5.6, "kinetic_energy_and_motion": "S 89%; stretches Ta–S"}, {"frequency_cm-1": 410, "symmetry": "A1g", "allowed_in": "Raman", "gruneisen_parameter": 1.48, "slope_cm-1_per_GPa": 6.0, "kinetic_energy_and_motion": "S 100%; stretches Ta–S"}], "bulk_modulus_GPa": 101, "percent_change_of_axes_for_1_percent_of_volume": {"a": 0.27, "c": 0.45}}, "ground_state": {"method": "r²SCAN", "program": "dft", "energy_above_hull_meV_per_atom": 0, "magnetic_order": "ferromagnetic"}, "notes_on_the_results": {"notes": ["The line at 132 cm⁻¹ moves too unevenly on the two sides to have a single slope. Squeezing and stretching give Grüneisen parameters of −3.09 and −0.43. Any other figure for such a line is the mean of the two sides', and counts as no value.", "If it's really a metal, free electrons largely hide the infrared lines.", "A separate calculation of its harmonic spectrum, by frozen waves, found no imaginary mode at its own wavevectors.", "The remaining notes are on the crystal's structure and ground state.", "Only estimates put some other structures of this formula higher, so one may still be lower. They rest partly on a stored DFT result in the DFT code's r²SCAN+rVV10, shifted by a fit to the scale of the DFT code's r²SCAN, and partly on a structure that a learned potential relaxed, and DFT didn't."]}, "run_times": {"this_property": ["r²SCAN relaxation in a fixed cell, 5 runs (26 atoms, 256 k-points, spin-polarised): from 38 s (2 steps) to 73 s (5 steps) on 16 vCPUs (AMD EPYC), summing to 4.2 min.", "r²SCAN finite-difference Γ-point phonons with their ground state, 3 runs (26 atoms, 256 k-points, spin-polarised): 20 to 34 min each on 16 vCPUs, summing to 83 min.", "Together these used 23 vCPU-hours."]}}